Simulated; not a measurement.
{"formula": "BiScO3", "space_group": "R3c", "property": "surface energy and band edges", "of": {"face": "(1 1 -2 3)", "terminations": ["Sc, with O at 0.56 Å beneath it as cut", "Bi, with O at 0.51 Å beneath it as cut"]}, "method": {"name": "r²SCAN on a slab", "program": "dft"}, "notes": ["Those differ slightly, which adds to the error of any difference between the runs, and can by itself fail a check.", "The cut breaks 9.0 Bi–O (2.26 to 2.56 Å) and 9.0 Sc–O (2.05 to 2.19 Å) bonds per nm², for the two new faces together.", "The slab's two sides differ, so its energy and stress are their means, and any pair of numbers is in the order of the terminations.", "The slab is bare and stoichiometric. A learned potential (PET-OMat) chose its cut.", "The values leave out spin–orbit coupling.", "The remaining notes are on the crystal's structure and ground state.", "With spin–orbit coupling a gap in r²SCAN is usually too narrow, so it needn't be nearer the real one than the gap without."], "caution": "Some of these results are doubtful; see the notes after them.", "values": {"mean_surface_energy_J_per_m2": null, "ionisation_energy_eV": null, "electron_affinity_eV": null}, "structure": {"cell": {"a": 5.756, "c": 14.423}, "sites": [["Bi", "6a", 0, 0, 0], ["Sc", "6a", 0, 0, 0.2148], ["O", "18b", 0.1013, 0.359, 0.2772]], "relaxed_in": "r²SCAN", "starting_structure": "a calculated one from the Materials Project", "slab": {"atoms": 80, "thickness_A": 19.8, "surface_cell": {"a": 5.84, "b": 9.97, "gamma": 73.5}}}, "ground_state": {"method": "r²SCAN", "program": "dft", "energy_above_hull_meV_per_atom": 27, "magnetic_order": "none"}, "notes_on_the_results": {"notes": ["As cut, the slab has an electric field inside, from a polar cut or from charge that passes between its sides, and it wasn't relaxed. Another termination of this face needn't have one. Such a field tilts a slab's levels, and makes its energy depend on its thickness. So its figures are unreliable, and none is given as a value.", "The remaining notes are on the crystal's structure and ground state.", "Without spin–orbit coupling, a wide gap in r²SCAN of an oxide of Bi is typically within about 10% of the measured edge of absorption."], "on_the_method": {"known_error": "None applies, since it gives no value."}}, "run_times": {"this_property": ["The learned potential PET-OMat, first guess at the structure, which DFT may not use (10 atoms): 10 s on 4 vCPUs (AMD EPYC).", "The learned potential PET-OMat, screening and relaxations of candidate slabs, 5 runs (at most 128 atoms): from 58 s (1 face) to 7.4 min (14 faces) on 16 vCPUs (AMD EPYC), summing to 14 min.", "r²SCAN single point (50 atoms, 16 k-points, cell with vacuum): 97 s on 16 vCPUs (AMD EPYC).", "r²SCAN single point, 5 runs: from 9 s (10 atoms, 96 k-points) to 56 s (40 atoms, 12 k-points, cell with vacuum) on 4 vCPUs, summing to 1.9 min.", "r²SCAN single point (70 atoms, 8 k-points, cell with vacuum): 46 s on 16 vCPUs (Intel Xeon).", "r²SCAN single point, 13 runs: from 17 s (40 atoms, 12 k-points, cell with vacuum) to 4.4 min (80 atoms, 60 k-points, cell with vacuum) on 16 vCPUs (AMD EPYC), summing to 14 min.", "r²SCAN single point, 2 runs: 10 s (10 atoms, 80 k-points) and 23 s (40 atoms, 6 k-points, cell with vacuum) on 4 vCPUs (AMD EPYC).", "r²SCAN relaxation in a fixed cell (40 atoms, 6 k-points, cell with vacuum, 10 steps): 3.4 min on 4 vCPUs (Intel Xeon Platinum 8259CL).", "r²SCAN relaxation in a fixed cell (70 atoms, 6 k-points, cell with vacuum, 7 steps): 50 s on 16 vCPUs (AMD EPYC).", "r²SCAN relaxation in a fixed cell, 3 runs (6 k-points, cell with vacuum): from 19 s (40 atoms, 7 steps) to 2.4 min (110 atoms, 8 steps) on 16 vCPUs (AMD EPYC), summing to 3.2 min.", "r²SCAN single point with band energies, 2 runs (cell with vacuum): 1.7 min (60 atoms, 12 k-points, bands at 29 k-points) and 3.1 min (110 atoms, 8 k-points, bands at 18 k-points) on 16 vCPUs (AMD EPYC).", "r²SCAN single point with band energies, 2 runs (10 atoms, bands at 1 k-point): 6 s (50 k-points) and 6 s (4×4×4 k-mesh) on 4 vCPUs (AMD EPYC).", "HSE06 single point with band energies (10 atoms, 50 k-points, bands at 4 k-points): 17 s on 16 vCPUs (AMD EPYC).", "HSE06 single point, 2 runs (cell with vacuum): 63 s (40 atoms, 6 k-points) and 1.9 min (70 atoms, 3 k-points) on 16 vCPUs (AMD EPYC).", "Together these used 12 vCPU-hours.", "These runs were for 6 cuts of its faces together."]}}